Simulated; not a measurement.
{"formula": "MgZrCuZn", "space_group": "F-43m", "property": "relaxed structure and formation energy", "method": {"name": "r²SCAN", "program": "dft", "known_error": "On alloys and other crystals with few anions or none in our tests, it missed measured formation enthalpies by 0.05 eV per atom and volumes by 1.5% on average. Its competing phases and elements may have used any of our builds. Put on one zero, their energies agreed within 0.13 meV per atom in nine of ten, but about one magnetic run in fifty ended in another state."}, "notes": ["A learned potential took the relaxation's first steps, and DFT finished it. No distortion of lower symmetry was looked for, except any that an order of spins or orbitals brings, so the crystal may be unstable against one.", "The hull is built from a list of measured and predicted phases of these elements, in the same method. Most of those were relaxed by a learned potential and then loosely by DFT, which in a few left the potential's cell as it was.", "In our tests the cohesive energies of 22 transition metals missed by 0.4 eV per atom on average, and a compound carries its elements' errors in proportion.", "The states at the Fermi level are averaged over about 0.1 eV.", "The formation energy is relative to hcp Mg, ω-Zr (lower in r²SCAN than its usual form), fcc Cu and hcp Zn.", "Our list of phases has no other structure of this formula, so none was compared."], "structure": {"cell": {"a": 6.435}, "sites": [["Mg", "4a", 0, 0, 0], ["Zr", "4b", 0.5, 0.5, 0.5], ["Cu", "4c", 0.25, 0.25, 0.25], ["Zn", "4d", 0.75, 0.75, 0.75]], "relaxed_in": "r²SCAN", "before_relaxation": {"source": "a calculated one from the Alexandria database", "space_group": "F-43m", "cell": {"a": 6.488}, "sites": [["Mg", "4a", 0, 0, 0], ["Zr", "4b", 0.5, 0.5, 0.5], ["Cu", "4c", 0.25, 0.25, 0.25], ["Zn", "4d", 0.75, 0.75, 0.75]]}}, "values": {"formation_energy_eV_per_atom": -0.221, "energy_above_hull_meV_per_atom": 10, "cohesive_energy_eV_per_atom": 3.41, "band_gap_eV": 0.0, "states_at_fermi_level_per_eV_per_atom": 0.39, "unenhanced_sommerfeld_coefficient_mJ_per_K2_per_mol_of_atoms": 0.93, "density_g_per_cm3": 6.09, "volume_Å3_per_atom": 16.66, "magnetic_order": "none", "dimensions_of_bonding": 3, "is_polar": false, "nearest_neighbours_Å": {"Mg–Cu": 2.79, "Mg–Zn": 2.79, "Zr–Cu": 2.79}, "neighbours": {"Mg": "4 Cu at 2.79 Å, 4 Zn at 2.79 Å and 6 Zr at 3.22 Å", "Zr": "4 Cu at 2.79 Å, 4 Zn at 2.79 Å and 6 Mg at 3.22 Å", "Cu": "4 Mg at 2.79 Å, 4 Zr at 2.79 Å and 6 Zn at 3.22 Å", "Zn": "4 Mg at 2.79 Å, 4 Zr at 2.79 Å and 6 Cu at 3.22 Å"}, "lowest_mixture_of_other_formulas": [{"formula": "MgZrCu2", "space_group": "Fm-3m", "share_of_atoms": 0.333, "formation_energy_eV_per_atom": -0.182, "structure_is_by_analogy": true}, {"formula": "Mg2Cu", "space_group": "Fddd", "share_of_atoms": 0.25, "formation_energy_eV_per_atom": -0.095, "structure_is_from": "the Materials Project"}, {"formula": "ZrZn2", "space_group": "Fd-3m", "share_of_atoms": 0.25, "formation_energy_eV_per_atom": -0.374, "structure_is_from": "the Materials Project"}, {"formula": "ZrZn", "space_group": "Pm-3m", "share_of_atoms": 0.167, "formation_energy_eV_per_atom": -0.322, "structure_is_from": "the Materials Project"}], "energy_above_that_mixture_meV_per_atom": 10}, "notes_on_the_results": {"notes": ["The relaxed crystal is itself among the listed phases, one from Alexandria.", "No lower state came from starting with parallel or opposed spins."]}, "run_times": {"relaxation_and_ground_state": ["The learned potential PET-MAD, first guess at the structure, which DFT may not use (4 atoms): 15 s on 4 vCPUs (AMD EPYC).", "r²SCAN single point, 7 runs: from 5 s (4 atoms, 8×8×8 k-mesh, light settings) to 18 s (8 atoms, 256 k-points, spin-polarised, light settings) on 4 vCPUs (AMD EPYC), summing to 67 s.", "r²SCAN relaxation, 2 runs (4 atoms, 4 steps): 7 s (8×8×8 k-mesh) and 15 s (15×15×15 k-mesh) on 4 vCPUs (AMD EPYC).", "r²SCAN single point with band energies (4 atoms, 9×9×9 k-mesh, bands at 132 k-points): 10 s on 4 vCPUs (AMD EPYC).", "Together these used 7.6 vCPU-minutes."]}}